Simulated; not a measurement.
{"formula": "CaAl2O4", "space_group": "P6_3", "property": "lattice thermal conductivity", "of": {"temperature_K": 600}, "method": {"name": "the phonons' Boltzmann equation with three-phonon, four-phonon and isotope scattering, and wave-like tunnelling between branches, on forces from r²SCAN", "program": "The DFT code, phono3py 4.13 and FourPhonon 1.3, with our own scripts for the force constants", "known_error": "In our test of r²SCAN near 300 K on 7 crystals with such strongly damped phonons, it was typically a factor of 1.4 from the measured value, and mostly too low."}, "notes": ["The crystal is taken as perfectly ordered, and any mixing of its elements on one kind of site, as in a solid solution, would usually lower the conductivity, and greatly if their masses differ widely.", "The conductivity is a mean over directions, for the perfect lattice as it is at 0 K, whether or not that survives to this temperature.", "The force constants were fitted to the forces in 48 randomly displaced supercells, with Born charges found by perturbation theory with r²SCAN.", "The strongest bonds set the cubic forces' share, which says little of a loosely held atom.", "The carriers' medians are weighted by the heat that each mode carries, and that of the free path needn't be the product of the other two. These medians follow whichever modes still carry the heat, so more scattering can raise them.", "Branches are counted from the lowest at each wavevector.", "The phonons' mesh has 125 wavevectors, and a listed mode's share of the heat is that of all its equivalent wavevectors together. The modes nearest Γ also stand for the longer waves that the mesh misses, so their shares, and those of the lowest frequencies, depend on the mesh. The four-phonon rates are sampled at random, so the lifetime and share of a mode that is scattered mostly that way can be far off.", "Tunnelling between branches is in the conductivity, and is left out of the shares of the heat and of the medians.", "The grains' walls are taken to scatter every phonon.", "An element's sites are numbered in the order in which the structure lists them.", "Wavevectors q are in the reciprocal axes of the conventional cell.", "The remaining notes are on the crystal's structure and ground state.", "A real form can lie above another if it is made at high pressure or temperature. DFT can also misrank two forms, as r²SCAN puts rutile above anatase, and hcp Co above bcc.", "The gap in r²SCAN is typically 20 to 30% too narrow, by our tests."], "caution": "Some of these results are doubtful; see the notes after them.", "values": {"conductivity_W_per_m_K": 1.9, "conductivity_by_axis_W_per_m_K": {"a": 1.9, "b": 1.9, "c": 1.9}, "isotopically_pure_conductivity_W_per_m_K": 1.9, "conductivity_in_100_nm_grains_W_per_m_K": 1.8, "frequency_below_which_heat_is_carried_in_100_nm_grains_cm-1": {"50%": 79, "90%": 473}, "percent_of_heat_by_the_lowest_three_branches_in_100_nm_grains": 36, "lattice_thermal_diffusivity_mm2_per_s": 0.65, "isochoric_heat_capacity_MJ_per_m3_K": 2.89, "heat_carriers": {"median_free_path_nm": 6.6, "median_speed_km_per_s": 3.0, "median_lifetime_ps": 1.7, "percent_of_heat_capacity_that_carries_half_the_heat": 0.44}, "frequency_below_which_heat_is_carried_cm-1": {"50%": 76, "90%": 426}, "percent_of_heat_by_frequency_cm-1": {"0 to 100": 66, "100 to 200": 14, "200 to 300": 6, "300 to 400": 4, "400 to 500": 2, "500 to 600": 2, "600 to 700": 3, "over 700": 4}, "percent_of_heat_by_branch": {"1": 13, "2": 22, "3": 4, "4": 9, "5": 15, "6": 2, "7 to 126": 34}, "modes_that_carry_the_most_heat": [{"branch": 2, "at": "q = (1/5, 0, 0)", "equivalent_wavevectors": 6, "frequency_cm-1": 35, "speed_km_per_s": 4.0, "lifetime_ps": 6.6, "percent_of_heat": 9.2}, {"branch": 5, "at": "q = (1/5, 0, 1/5)", "equivalent_wavevectors": 12, "frequency_cm-1": 80, "speed_km_per_s": 5.7, "lifetime_ps": 1.8, "percent_of_heat": 8.7}, {"branch": 1, "at": "q = (1/5, 0, 0)", "equivalent_wavevectors": 6, "frequency_cm-1": 34, "speed_km_per_s": 3.4, "lifetime_ps": 5.8, "percent_of_heat": 5.9}, {"branch": 4, "at": "q = (0, 0, 1/5)", "equivalent_wavevectors": 2, "frequency_cm-1": 51, "speed_km_per_s": 6.0, "lifetime_ps": 5.0, "percent_of_heat": 5.5}, {"branch": 5, "at": "q = (1/5, 0, 0)", "equivalent_wavevectors": 6, "frequency_cm-1": 68, "speed_km_per_s": 5.6, "lifetime_ps": 1.9, "percent_of_heat": 5.3}, {"branch": 2, "at": "q = (1/5, 0, 1/5)", "equivalent_wavevectors": 12, "frequency_cm-1": 46, "speed_km_per_s": 3.1, "lifetime_ps": 3.5, "percent_of_heat": 5.2}, {"branch": 2, "at": "q = (0, 0, 1/5)", "equivalent_wavevectors": 2, "frequency_cm-1": 33, "speed_km_per_s": 4.0, "lifetime_ps": 9.1, "percent_of_heat": 4.3}, {"branch": 1, "at": "q = (1/5, 0, 1/5)", "equivalent_wavevectors": 12, "frequency_cm-1": 45, "speed_km_per_s": 3.2, "lifetime_ps": 2.7, "percent_of_heat": 4.2}], "heat_capacity_weighted_anharmonic_linewidth_percent_of_frequency": 4.8, "cubic_forces_at_classical_thermal_displacements_percent_of_harmonic": 20, "four_phonon_percent_of_heat_carrying_phonons_scattering": 22, "tunnelling_percent_of_conductivity": 59}, "structure": {"cell": {"a": 8.745, "c": 8.094}, "sites": [["Ca", "2a", 0, 0, 0], ["Ca", "2b", "1/3", "2/3", 0.0031], ["Ca", "2b", "1/3", "2/3", 0.5708], ["Al", "6c", 0.0207, 0.3392, 0.705], ["Al", "6c", 0.0278, 0.3419, 0.3118], ["O", "6c", 0.0984, 0.553, 0.787], ["O", "6c", 0.111, 0.2244, 0.8033], ["O", "6c", 0.1216, 0.3837, 0.5092], ["O", "6c", 0.2081, 0.7909, 0.1768]], "relaxed_in": "r²SCAN", "starting_structure": "a calculated one from the Materials Project"}, "ground_state": {"method": "r²SCAN", "program": "dft", "energy_above_hull_meV_per_atom": 20, "magnetic_order": "none"}, "notes_on_the_results": {"notes": ["The conductivity would be 13% higher without four-phonon scattering, and unchanged in the relaxation-time approximation.", "Our own correction for the longest sound waves, which phono3py's mesh samples poorly, gives 8% of the conductivity.", "Tunnelling isn't calculated again for the mean values without four-phonon scattering, with one isotope of each element and in grains, but is held at 1.1 W/(m K).", "By the fitted force constants, the lowest optical mode at Γ is 56 cm⁻¹, moving the atoms mostly perpendicular to c, with 49% of its kinetic energy on O (16% on O2 and 15% on O4), 34% on Ca (27% on Ca1) and 16% on Al (10% on Al1); and the lowest mode of the waves that double the cell, at A, is 47 cm⁻¹, moving the atoms mostly perpendicular to c, with 46% of its kinetic energy on O (19% on O2 and 11% on O4), 29% on Ca (19% on Ca1) and 25% on Al (13% on Al2 and 12% on Al1).", "At 600 K its phonons are strongly damped. Heat then also shifts their frequencies, which is left out, and can change the value by a third or more.", "A separate calculation of its harmonic spectrum, by frozen waves, found no imaginary mode at its own wavevectors.", "The remaining notes are on the crystal's structure and ground state.", "The crystal lies 20 meV per atom above another structure of this formula, one from the Materials Project in space group P2_1/m."]}, "run_times": {"this_property": ["Drawing of randomly displaced supercells: 4 s on 4 vCPUs (Intel Xeon).", "r²SCAN single point, 52 runs: from 8 s (126 atoms, 2 k-points) to 38 s (210 atoms, 4 k-points) on 16 vCPUs (AMD EPYC), summing to 14 min.", "r²SCAN DFPT permittivity and Born charges with their ground state (42 atoms, 3×3×3 k-mesh, further k-points of its own for the field's response): 39 s on 16 vCPUs (AMD EPYC).", "phono3py and FourPhonon, phonon Boltzmann transport with three-phonon scattering and randomly sampled four-phonon processes, after a fit of force constants to given forces (42 atoms, 125 three-phonon q-points): 7.3 min on 16 vCPUs (AMD EPYC).", "Together these used 5.8 vCPU-hours."]}}